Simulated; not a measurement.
{"formula": "NaLaEuH6", "space_group": "P3", "property": "Bader charges", "method": {"name": "r²SCAN, with Bader's analysis of the density", "program": "our DFT code", "known_error": "In our tests on over 100 crystals, our DFT code's and VASP's mean charges of an element differed by 0.01 e in the median, and by about 0.3 e at most, in perchlorates, where our DFT code's match a calculation with all the electrons."}, "notes": ["A Bader charge is not an oxidation state: in a salt it's usually smaller, and in an alloy it also counts how the atoms share the space.", "Our own script averages the atoms' charges, and gives any maximum of the density on a bond between two like atoms of a non-metal or metalloid to those atoms.", "The remaining notes are on the crystal's structure and ground state.", "r²SCAN can make the volume of a compound of divalent Eu 5% too small.", "r²SCAN puts europium's filled 4f states too high, so the real gap may be much wider than r²SCAN's.", "r²SCAN can choose the wrong magnetic order, or give one to a crystal that really has none."], "structure": {"cell": {"a": 6.047, "c": 3.799}, "sites": [["Na", "1a", 0, 0, 0], ["La", "1b", "1/3", "2/3", 0.3459], ["Eu", "1c", "2/3", "1/3", 0.8313], ["H", "3d", 0.095, 0.4109, 0.8468], ["H", "3d", 0.3799, 0.2944, 0.331]], "relaxed_in": "r²SCAN", "starting_structure": "a calculated one, made by putting other elements into a structure from the Materials Project or the Crystallography Open Database and relaxing it with the learned potential PET-OMat"}, "values": {"mean_charges_e": {"Na": 0.84, "La": 1.84, "Eu": 1.46, "H": -0.69}, "mean_basin_volumes_Å3": {"Na": 10.0, "La": 21.1, "Eu": 19.9, "H": 11.5}}, "ground_state": {"method": "r²SCAN", "program": "our DFT code", "energy_above_hull_meV_per_atom": 9, "magnetic_order": "ferromagnetic"}, "run_times": {"this_property": ["Our DFT code, r²SCAN single point with Bader charges (9 atoms, 384 k-points, spin-polarised): 1.9 min on 4 vCPUs (Intel Xeon)."]}}